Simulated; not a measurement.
{"formula": "CaAgPuCl6", "space_group": "P-31c", "property": "band gap", "method": {"name": "HSE06, without phonons or spin–orbit coupling", "program": "dft", "known_error": "We have no test on such magnets, and in our tests on four magnetic dioxides of actinides HSE06 missed the measured gap by 0.3 eV on average."}, "notes": ["The least direct gap is taken within one spin.", "Spin–orbit coupling, which is left out, splits a partly filled f shell, and may change this gap markedly.", "The remaining notes are on the crystal's structure and ground state.", "A partly filled 5f shell has several states in r²SCAN, and a calculation can end in one that is up to 0.1 eV per atom above the lowest, with another gap and another ranking of the magnetic orders.", "r²SCAN puts the filled 5f levels of plutonium too high and the empty ones too low, so the real gap may be much wider than r²SCAN's, as it was by 1.5 to 2 eV in our tests of three dioxides.", "r²SCAN+rVV10 can choose the wrong magnetic order, or give one to a crystal that really has none."], "caution": "The crystal's structure or ground state is in some doubt; see the notes after the results.", "structure": {"cell": {"a": 6.943, "c": 11.661}, "sites": [["Ag", "2b", 0, 0, 0], ["Ca", "2c", "1/3", "2/3", 0.25], ["Pu", "2d", "2/3", "1/3", 0.25], ["Cl", "12i", -0.0003, 0.3389, 0.6243]], "relaxed_in": "r²SCAN+rVV10", "starting_structure": "a calculated one from the Alexandria database"}, "values": {"band_gap_eV": 3.5, "gap_type": "indirect", "valence_top_at": "Γ", "conduction_bottom_at": "L", "least_direct_gap_eV": 3.53, "least_direct_gap_at": "M", "band_gap_with_spin_orbit_eV": null}, "ground_state": {"method": "r²SCAN+rVV10", "program": "dft", "energy_above_hull_meV_per_atom": 60, "band_gap_eV": 1.11, "band_gap_with_spin_orbit_eV": 0.96, "magnetic_order": "ferromagnetic", "kind_of_order_is_decided_in_this_method": false}, "notes_on_the_results": {"notes": ["Both edges belong to the majority spin.", "HSE06 with spin–orbit coupling isn't set up here for magnets. The change that the coupling makes in r²SCAN+rVV10 would leave a gap of 3.35 eV, but what it does to this partly filled shell there needn't hold in HSE06.", "The remaining notes are on the crystal's structure and ground state.", "The ground state's moments on plutonium are the spins alone, without the orbital moments that spin–orbit coupling brings. The real moments on plutonium, and their order, may be quite different, or they may vanish.", "The magnetic order is undecided, since the lowest states are too close to rank with confidence.", "A distortion to a lower symmetry strains the crystal by up to 0.6% and shifts atoms by up to 0.01 Å, which is averaged out in the structure that is given."]}, "run_times": {"this_property": ["HSE06 single point with band energies, 2 runs (18 atoms, 18 k-points, bands at 4 k-points, spin-polarised): 8.4 to 9.5 min each on 16 vCPUs (Intel Xeon).", "PBEsol+U single point, 2 runs (18 atoms, 12 k-points, spin-polarised): 20 to 58 s each on 4 vCPUs (Intel Xeon).", "PBEsol+U search for the lowest filling of the orbitals (18 atoms, 12 k-points, spin-polarised, light settings): 2.2 min on 4 vCPUs (Intel Xeon).", "Together these used 5.0 vCPU-hours."]}}